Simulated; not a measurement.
{"formula": "PaCl4", "space_group": "I4_1/amd", "property": "shifts of the vibrations at Γ with pressure", "method": {"name": "harmonic modes at Γ, from force constants by displacements in r²SCAN+rVV10, in cells with 2% less and more volume, with the shape and atoms relaxed, in the same magnetic order", "program": "The DFT code, with our own scripts for the modes and their slopes", "known_error": "We haven't tested a magnet's slopes against measurement, but in 14 insulators without moments, half of 62 measured slopes, all under 10 cm⁻¹ per GPa, were met within 0.4."}, "notes": ["A Grüneisen parameter is −d ln ν/d ln V, and a slope is that times the frequency over the bulk modulus, both at zero pressure and 0 K.", "Under 50 cm⁻¹ neither a Grüneisen parameter nor a slope counts as a value, since a small error in the forces can change them much.", "In our tests, two codes' Grüneisen parameters differed by up to 0.15 for lines above 170 cm⁻¹, and mostly by up to 0.4 for those from 90 to 150, and none under 90 was compared. For a line near 90 cm⁻¹ that pressure softens fast, they were −5.9 and −4.4.", "Polar modes are taken at their transverse frequencies.", "The vibrations are calculated without spin–orbit coupling, which can shift them with such heavy atoms.", "The remaining notes are on the crystal's structure and ground state.", "Few compounds of Pa have been made, so a missing competing phase is likelier than usual.", "A partly filled 5f shell has several states in r²SCAN, and a calculation can end in one that is up to 0.1 eV per atom above the lowest, with another gap and another ranking of the magnetic orders.", "r²SCAN puts the filled 5f levels of protactinium too high and the empty ones too low, so the real gap may be much wider than r²SCAN's, as it was by 1.5 to 2 eV in our tests of three dioxides.", "With spin–orbit coupling a gap in r²SCAN+rVV10 is usually too narrow, so it needn't be nearer the real one than the gap without.", "r²SCAN+rVV10 can choose the wrong magnetic order, or give one to a crystal that really has none."], "caution": "Some of these results are doubtful; see the notes after them.", "values": {"highest_mode_slope_cm-1_per_GPa": 7.1, "highest_mode_gruneisen_parameter": 0.81, "least_gruneisen_parameter_of_modes_from_50_cm-1": 0.59, "modes": [{"frequency_cm-1": 13, "symmetry": "B1u", "allowed_in": "neither Raman nor infrared", "gruneisen_parameter": null, "slope_cm-1_per_GPa": null, "kinetic_energy_and_motion": "Cl 100%"}, {"frequency_cm-1": 60, "symmetry": "Eg", "allowed_in": "Raman", "gruneisen_parameter": 0.6, "slope_cm-1_per_GPa": 0.9, "kinetic_energy_and_motion": "Cl 98%"}, {"frequency_cm-1": 66, "symmetry": "B1g", "allowed_in": "Raman", "gruneisen_parameter": 1.3, "slope_cm-1_per_GPa": 2.3, "kinetic_energy_and_motion": "Pa 98%"}, {"frequency_cm-1": 68, "symmetry": "B2g", "allowed_in": "Raman", "gruneisen_parameter": 2.1, "slope_cm-1_per_GPa": 3.9, "kinetic_energy_and_motion": "Cl 100%"}, {"frequency_cm-1": 77, "symmetry": "A2g", "allowed_in": "neither Raman nor infrared", "gruneisen_parameter": 0.8, "slope_cm-1_per_GPa": 1.6, "kinetic_energy_and_motion": "Cl 100%"}, {"frequency_cm-1": 94, "symmetry": "Eu", "allowed_in": "infrared", "gruneisen_parameter": 1.7, "slope_cm-1_per_GPa": 4.4, "kinetic_energy_and_motion": "Cl 76%, Pa 24%"}, {"frequency_cm-1": 100, "symmetry": "Eg", "allowed_in": "Raman", "gruneisen_parameter": 0.9, "slope_cm-1_per_GPa": 2.5, "kinetic_energy_and_motion": "Pa 76%, Cl 24%"}, {"frequency_cm-1": 132, "symmetry": "A1u", "allowed_in": "neither Raman nor infrared", "gruneisen_parameter": 1.4, "slope_cm-1_per_GPa": 5.0, "kinetic_energy_and_motion": "Cl 100%"}, {"frequency_cm-1": 149, "symmetry": "Eu", "allowed_in": "infrared", "gruneisen_parameter": 1.7, "slope_cm-1_per_GPa": 6.8, "kinetic_energy_and_motion": "Cl 100%; stretches Pa–Cl"}, {"frequency_cm-1": 162, "symmetry": "A2u", "allowed_in": "infrared", "gruneisen_parameter": 1.8, "slope_cm-1_per_GPa": 8.0, "kinetic_energy_and_motion": "Cl 68%, Pa 32%; stretches Pa–Cl"}, {"frequency_cm-1": 181, "symmetry": "A1g", "allowed_in": "Raman", "gruneisen_parameter": 1.35, "slope_cm-1_per_GPa": 6.6, "kinetic_energy_and_motion": "Cl 100%; stretches Pa–Cl"}, {"frequency_cm-1": 188, "symmetry": "Eg", "allowed_in": "Raman", "gruneisen_parameter": 1.34, "slope_cm-1_per_GPa": 6.8, "kinetic_energy_and_motion": "Cl 91%; stretches Pa–Cl"}, {"frequency_cm-1": 198, "symmetry": "B2u", "allowed_in": "neither Raman nor infrared", "gruneisen_parameter": 1.88, "slope_cm-1_per_GPa": 10.1, "kinetic_energy_and_motion": "Cl 100%"}, {"frequency_cm-1": 210, "symmetry": "B1g", "allowed_in": "Raman", "gruneisen_parameter": 1.2, "slope_cm-1_per_GPa": 6.8, "kinetic_energy_and_motion": "Cl 98%; stretches Pa–Cl"}, {"frequency_cm-1": 223, "symmetry": "Eu", "allowed_in": "infrared", "gruneisen_parameter": 1.24, "slope_cm-1_per_GPa": 7.5, "kinetic_energy_and_motion": "Cl 86%; stretches Pa–Cl"}, {"frequency_cm-1": 264, "symmetry": "A2u", "allowed_in": "infrared", "gruneisen_parameter": 0.61, "slope_cm-1_per_GPa": 4.4, "kinetic_energy_and_motion": "Cl 94%; stretches Pa–Cl"}, {"frequency_cm-1": 265, "symmetry": "Eg", "allowed_in": "Raman", "gruneisen_parameter": 0.9, "slope_cm-1_per_GPa": 6.5, "kinetic_energy_and_motion": "Cl 87%; stretches Pa–Cl"}, {"frequency_cm-1": 280, "symmetry": "B1g", "allowed_in": "Raman", "gruneisen_parameter": 0.59, "slope_cm-1_per_GPa": 4.5, "kinetic_energy_and_motion": "Cl 100%; stretches Pa–Cl"}, {"frequency_cm-1": 305, "symmetry": "A1g", "allowed_in": "Raman", "gruneisen_parameter": 0.96, "slope_cm-1_per_GPa": 8.0, "kinetic_energy_and_motion": "Cl 100%; stretches Pa–Cl"}, {"frequency_cm-1": 325, "symmetry": "B2u", "allowed_in": "neither Raman nor infrared", "gruneisen_parameter": 0.81, "slope_cm-1_per_GPa": 7.1, "kinetic_energy_and_motion": "Cl 100%; stretches Pa–Cl"}], "bulk_modulus_GPa": 37, "percent_change_of_axes_for_1_percent_of_volume": {"a": 0.16, "c": 0.68}}, "structure": {"origin_choice": 2, "cell": {"a": 8.384, "c": 7.481}, "sites": [["Pa", "4a", 0, 0.75, 0.125], ["Cl", "16h", 0, 0.0619, 0.2009]], "relaxed_in": "r²SCAN+rVV10", "starting_structure": "a measured one from the Crystallography Open Database"}, "ground_state": {"method": "r²SCAN+rVV10", "program": "dft", "energy_above_hull_meV_per_atom": 0, "magnetic_order": "antiferromagnetic"}, "notes_on_the_results": {"notes": ["The line at 13 cm⁻¹ would turn imaginary within the range of volume, so its slope holds only close to the relaxed crystal.", "The lowest frequency is too near zero to tell whether the crystal would distort, since for such a vibration a real one under 20 cm⁻¹ can't be told from an imaginary one.", "In its harmonic spectrum, by frozen waves, a mode at Γ or on the zone's boundary is too soft, beside the calculation's noise, to be sure of its frequency or that it's real.", "The remaining notes are on the crystal's structure and ground state.", "The ground state's moments on protactinium are the spins alone, without the orbital moments that spin–orbit coupling brings. The real moments on protactinium, and their order, may be quite different, or they may vanish."]}, "run_times": {"this_property": ["r²SCAN+rVV10 relaxation in a fixed cell, 5 runs (10 atoms, 192 k-points, spin-polarised): from 44 s (1 step) to 91 s (4 steps) on 16 vCPUs (AMD EPYC), summing to 6.2 min.", "r²SCAN+rVV10 finite-difference Γ-point phonons with their ground state, 4 runs (10 atoms, spin-polarised): from 13 min to 16 min (both of those: 7×7×7 k-mesh) on 16 vCPUs (Intel Xeon), summing to 55 min.", "Together these used 16 vCPU-hours."]}}